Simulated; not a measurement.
{"material": "amorphous As₃₂Ge₃₂Se₃₆", "family": "selector and phase-change alloys", "design": {"base": "Se", "second": "Ge", "second_percent": 32, "third": "As", "third_percent": 32, "fourth": null, "fourth_percent": 0}, "nominal_atomic_percent": {"As": 32.0, "Ge": 32.0, "Se": 36.0}, "method": "One cell of this glass, which learned potentials quenched from the melt and DFT then relaxed. One cell's values scatter about the glass's. The melts were cooled under a load, which was chosen to bring six trial glasses near their measured densities. So fast a quench leaves more disorder than a real glass has, and the composition may really crystallise or unmix. VASP then calculated the cells in r²SCAN+rVV10 at one k-point, without spin. A cell counts as relaxed if no force is over 0.15 eV/Å. A learned potential proposes how the ions follow a strain or a field, and directions in which it slides are pinned. That can leave one cell's modulus a fifth too high. The moduli are Voigt's averages, an upper bound. Neighbours are counted within 0.4 Å of the sum of their covalent radii but not across four-membered rings, and their means are over the atoms. The mean bond length averages each kind of bond's median. The formation energy is from the elements' crystals and molecules, whose runs had their own cutoff and k-meshes, with no correction. The electrons' responses are plain r²SCAN's. The spectrum is of independent electrons on a finer mesh, with the empty bands raised by HSE06's shift. Tauc's line is fitted where α is 100,000 to 400,000 per cm. The index is at 1550 nm, from that spectrum alone. The index leaves out the defects' absorption, below the Tauc gap or under 0.25 eV in r²SCAN. A nearly gapless cell's index can be a fifth from the others'.", "check_against_measurements": {"summary": "Against measurements on chalcogenide films and glasses, this method's mean error, and its root-mean-square error in a change, were: density 3% low and 4% (32 cases, and 1 with no value); Young's modulus 14% low and 20% (32 cases); index 7% high and 11% (18 cases); dielectric constant κ 4% high and 24% (8 cases, and 2 with no value); Tauc gap 22% low and 29% (27 cases). Over amorphous materials of all sorts, they were 1% high and 2% for 50 bond lengths, and 1% high and 13% for 53 coordination numbers. Between like materials the Tauc gap did no better than predicting no change. There were too few cases to judge dielectric constant κ. No formation energy or thermal conductivity was compared.", "properties": {"density": {"bar": "met", "least_change_taken_as_resolved": "10%"}, "Young's modulus": {"bar": "missed, with an error in a change of 20%, against a bar of 13% and 44% for predicting no change", "least_change_taken_as_resolved": "22%"}, "refractive index": {"bar": "missed, with an error in a change of 11%, against a bar of 3.5% and 22% for predicting no change", "least_change_taken_as_resolved": "13%"}, "mean bond length": {"bar": "missed, with an error in a change of 2.7% among films, against a bar of 2% and 22% for predicting no change", "least_change_taken_as_resolved": "4%"}, "mean coordination number": {"bar": "missed, with an error in a change of 13% (15% among films), against a bar of 10% and 69% for predicting no change", "least_change_taken_as_resolved": "17%"}}, "failed": {"Tauc gap, between like materials": "an error in a change of 29%, against a bar of 9% and 24% for predicting no change"}}, "atoms_in_the_cell": {"As": 32, "Ge": 32, "Se": 36}, "density_g_per_cm3": 4.551, "youngs_modulus_gpa": 23.5, "mean_coordination": 3.0, "mean_bond_length_angstrom": 2.453, "formation_energy_ev_per_atom": -0.045, "bulk_modulus_gpa": 19.207, "shear_modulus_gpa": 9.066, "failures": [], "structure_from_the_learned_potential": {"cubic_cell_side_angstrom": 14.018, "positions_angstrom": {"As": [[13.327, 5.211, 0.497], [0.143, 5.178, 10.568], [5.223, 3.642, 1.578], [5.592, 2.021, 10.859], [4.421, 6.331, 2.876], [8.358, 3.972, 11.537], [12.714, 3.203, 10.488], [7.988, 1.898, 10.259], [7.39, 8.033, 3.049], [5.012, 2.005, 8.469], [2.357, 4.226, 11.292], [4.092, 12.874, 9.44], [1.861, 13.292, 10.382], [5.488, 13.803, 3.059], [3.354, 3.858, 8.928], [2.34, 11.769, 3.555], [7.236, 12.095, 3.748], [3.739, 12.674, 1.704], [0.325, 5.91, 3.841], [2.275, 9.77, 2.103], [5.295, 13.629, 11.451], [4.555, 10.377, 1.381], [9.251, 13.68, 6.463], [13.352, 6.636, 12.464], [12.681, 13.637, 4.785], [4.532, 7.146, 0.489], [7.058, 12.595, 6.175], [7.446, 2.447, 7.89], [6.582, 0.617, 1.006], [7.512, 2.749, 1.921], [13.372, 7.233, 1.998], [5.637, 5.052, 13.615]], "Ge": [[9.839, 11.653, 3.046], [2.266, 5.137, 2.554], [2.019, 5.271, 7.233], [13.756, 13.522, 6.98], [3.149, 8.267, 3.831], [1.371, 1.363, 7.848], [4.484, 10.454, 9.973], [9.612, 9.113, 3.116], [6.903, 7.834, 0.68], [2.234, 9.578, 12.345], [14.013, 12.471, 3.062], [12.964, 11.648, 12.489], [11.21, 9.919, 6.542], [10.639, 4.586, 10.733], [7.188, 5.613, 10.058], [8.416, 9.545, 13.633], [11.878, 12.616, 8.517], [12.334, 1.537, 2.982], [7.839, 10.461, 7.254], [9.969, 4.964, 5.019], [11.349, 11.404, 0.959], [10.769, 12.126, 5.246], [11.983, 14.0, 11.93], [9.195, 1.355, 4.684], [8.658, 12.4, 12.333], [11.229, 7.177, 3.304], [4.788, 5.741, 9.544], [5.973, 10.012, 3.374], [1.05, 11.348, 9.146], [8.168, 4.783, 7.991], [6.223, 9.021, 8.745], [2.324, 2.764, 5.095]], "Se": [[1.714, 5.333, 0.245], [4.586, 9.581, 5.257], [9.89, 0.24, 13.122], [13.391, 13.905, 1.287], [9.956, 10.921, 8.5], [3.816, 4.508, 5.651], [3.31, 6.463, 11.271], [12.872, 10.854, 9.996], [1.29, 7.647, 5.189], [11.063, 0.392, 9.744], [12.793, 10.44, 2.729], [10.465, 8.943, 0.693], [1.495, 12.065, 12.482], [9.015, 8.907, 5.901], [0.414, 3.326, 6.49], [4.91, 7.261, 7.701], [2.254, 9.369, 9.691], [7.217, 12.618, 10.434], [10.013, 5.186, 2.675], [13.119, 2.031, 12.551], [4.669, 10.076, 12.287], [11.614, 6.576, 5.618], [10.49, 5.104, 8.415], [7.894, 5.818, 13.995], [7.823, 5.627, 5.821], [1.977, 2.751, 2.781], [9.984, 0.75, 2.536], [7.642, 7.94, 10.391], [2.741, 0.607, 5.876], [9.629, 10.338, 11.677], [7.116, 2.424, 4.275], [0.999, 11.456, 6.812], [11.051, 6.652, 11.884], [4.582, 1.721, 0.267], [10.748, 2.84, 5.733], [7.527, 11.66, 0.281]]}}, "structure_relaxed_by_dft": {"cubic_cell_side_angstrom": 14.027, "positions_angstrom": {"As": [[13.258, 5.284, 0.47], [0.041, 5.173, 10.591], [5.268, 3.647, 1.485], [5.557, 1.982, 10.886], [4.422, 6.325, 2.866], [8.216, 4.006, 11.542], [12.611, 3.185, 10.576], [7.957, 1.892, 10.257], [7.409, 8.063, 3.117], [4.884, 1.975, 8.491], [2.245, 4.183, 11.342], [4.143, 12.825, 9.423], [1.904, 13.3, 10.334], [5.535, 13.861, 3.073], [3.25, 3.84, 8.961], [2.314, 11.757, 3.606], [7.227, 12.117, 3.756], [3.728, 12.73, 1.788], [0.31, 5.913, 3.845], [2.301, 9.816, 2.021], [5.293, 13.562, 11.475], [4.598, 10.468, 1.36], [9.144, 13.704, 6.527], [13.308, 6.717, 12.444], [12.704, 13.715, 4.898], [4.627, 7.187, 0.476], [6.962, 12.558, 6.16], [7.315, 2.376, 7.913], [6.554, 0.537, 0.924], [7.561, 2.703, 1.786], [13.325, 7.262, 2.028], [5.727, 5.106, 13.549]], "Ge": [[9.838, 11.741, 3.086], [2.238, 5.224, 2.487], [2.044, 5.204, 7.133], [13.848, 13.589, 7.098], [3.134, 8.289, 3.759], [1.689, 1.209, 7.631], [4.514, 10.374, 9.921], [9.618, 9.16, 3.307], [7.004, 7.854, 0.734], [2.302, 9.592, 12.353], [13.997, 12.518, 3.162], [13.134, 11.683, 12.533], [11.152, 10.106, 6.79], [10.532, 4.598, 10.819], [7.095, 5.631, 10.017], [8.481, 9.566, 13.666], [11.92, 12.583, 8.45], [12.345, 1.589, 3.046], [7.77, 10.407, 7.216], [9.986, 4.909, 5.073], [11.383, 11.397, 1.0], [10.749, 12.183, 5.336], [12.083, 13.998, 11.954], [9.163, 1.344, 4.703], [8.72, 12.405, 12.301], [11.192, 7.174, 3.374], [4.695, 5.713, 9.556], [5.97, 10.026, 3.388], [1.056, 11.325, 9.159], [8.108, 4.717, 8.007], [6.152, 8.961, 8.58], [2.475, 2.712, 4.952]], "Se": [[1.63, 5.544, 0.204], [4.537, 9.577, 5.246], [9.963, 0.206, 13.149], [13.483, 13.996, 1.383], [9.656, 11.168, 8.515], [3.926, 4.437, 5.637], [3.271, 6.4, 11.368], [12.919, 10.894, 10.089], [1.277, 7.706, 5.144], [11.134, 0.36, 9.803], [12.783, 10.475, 2.865], [10.488, 8.972, 0.789], [1.624, 12.18, 12.482], [9.06, 8.852, 5.969], [0.553, 3.152, 6.388], [4.758, 7.184, 7.681], [2.262, 9.338, 9.731], [7.246, 12.657, 10.41], [10.003, 5.153, 2.728], [13.172, 2.059, 12.616], [4.745, 10.004, 12.238], [11.62, 6.526, 5.69], [10.429, 5.03, 8.475], [7.987, 5.835, 14.0], [7.818, 5.577, 5.836], [1.992, 2.83, 2.664], [10.022, 0.687, 2.583], [7.566, 7.952, 10.296], [3.009, 0.527, 5.582], [9.692, 10.331, 11.692], [7.149, 2.514, 4.15], [1.095, 11.504, 6.833], [11.025, 6.739, 11.82], [4.581, 1.71, 0.203], [10.756, 2.78, 5.793], [7.542, 11.688, 0.22]]}}, "run_times": ["melt and quench on a learned NEP in LAMMPS, and an anneal on PET-MAD-S 1.6, 6 runs (100 atoms): 907 to 1,303 s each on 4 vCPUs (AMD EPYC).", "r²SCAN+rVV10 relaxation in VASP, 6 runs (100 atoms): 483 to 2,891 s each on 16 vCPUs (AMD EPYC, Intel Xeon).", "r²SCAN response to a field in VASP, with no result: 60 s on 16 vCPUs (Intel Xeon).", "r²SCAN+rVV10 elastic constants in VASP, 6 runs (100 atoms): 678 to 1,412 s each on 16 vCPUs (AMD EPYC, Intel Xeon).", "HSE06 levels in VASP, 4 runs (100 atoms): 113 to 222 s each on 16 vCPUs (AMD EPYC, Intel Xeon).", "r²SCAN optical spectrum in VASP, 4 runs (100 atoms): 485 to 681 s each on 16 vCPUs (AMD EPYC, Intel Xeon).", "r²SCAN response to a field in VASP, 3 runs (100 atoms): 2,149 to 2,646 s each on 16 vCPUs (AMD EPYC, Intel Xeon).", "r²SCAN+rVV10 force constants in VASP, 3 runs (100 atoms): 454 to 637 s each on 16 vCPUs (AMD EPYC, Intel Xeon)."]}